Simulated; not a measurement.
{"formula": "HgZn3(CO3)4", "space_group": "R32", "property": "effective masses", "method": {"name": "r²SCAN without spin–orbit coupling or phonons, as the bare bands' conductivity masses, averaged over each edge's carriers at 300 K", "program": "The DFT code and BoltzTraP2 26.3.1", "known_error": "We have no test on bands as narrow as its holes', whose masses depend strongly on the functional, and whose real carriers often hop as small polarons, while in our tests the electrons' masses of 12 semiconductors were 8% off HSE06's."}, "notes": ["A carrier's mass is the harmonic mean over directions.", "The distance to the next band is the least at one k-point, among the states within 0.1 eV of the edge.", "Coordinates of k are in the reciprocal axes of the conventional cell.", "The remaining notes are on the crystal's structure and ground state.", "The gap in r²SCAN is typically 20 to 30% too narrow, by our tests."], "structure": {"cell": {"a": 9.553, "c": 7.767}, "sites": [["Hg", "3a", 0, 0, 0], ["Zn", "9d", 0.5384, 0, 0], ["C", "3b", 0, 0, 0.5], ["C", "9e", 0.46, 0, 0.5], ["O", "9e", 0.5939, 0, 0.5], ["O", "9e", 0.8654, 0, 0.5], ["O", "18f", 0.0072, 0.2061, 0.1802]], "relaxed_in": "r²SCAN", "starting_structure": "a calculated one from the Alexandria database"}, "values": {"electron_mass_mₑ": 0.8, "electron_masses_by_direction_mₑ": {"in the ab plane": 0.66, "along c": 1.5}, "electron_density_of_states_mass_mₑ": 0.82, "effective_density_of_conduction_states_at_300_K_per_cm3": 1.9e+19, "conduction_bottom_at": "Γ", "distance_to_the_next_conduction_band_eV": 2.94, "hole_mass_mₑ": 5.3, "hole_masses_by_direction_mₑ": {"in the ab plane": 4.5, "along c": 8.1}, "hole_density_of_states_mass_mₑ": 5.3, "effective_density_of_valence_states_at_300_K_per_cm3": 3e+20, "valence_top_at": "zone-boundary point k = (0, 1, 0.5)", "distance_to_the_next_valence_band_eV": 0.12}, "ground_state": {"method": "r²SCAN", "program": "dft", "energy_above_hull_meV_per_atom": 14, "magnetic_order": "none"}, "run_times": {"this_property": ["r²SCAN single point with band energies (20 atoms, 54 k-points, bands at 44 k-points): 22 s on 4 vCPUs (Intel Xeon).", "r²SCAN single point with band energies, 4 runs (20 atoms, 54 k-points): from 11 s (bands at 62 k-points) to 36 s (bands at 320 k-points) on 16 vCPUs, summing to 93 s.", "BoltzTraP2, band interpolation and Boltzmann transport (20 atoms, 4 bands, 332 irreducible k-points): 5 s on 4 vCPUs (AMD EPYC).", "Together these used 27 vCPU-minutes."]}}